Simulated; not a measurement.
{"material": "amorphous Zn₅₆Ga₂₆Al₁₀In₈ oxide", "family": "amorphous oxide semiconductors", "design": {"base": "Zn", "second": "Al", "second_percent": 10, "third": "Ga", "third_percent": 26, "fourth": "In", "fourth_percent": 8}, "nominal_atomic_percent": {"Al": 4.5, "Ga": 11.71, "In": 3.6, "O": 54.95, "Zn": 25.23}, "method": "The learned potential PET-MAD-S 1.6 cooled 6 melts of about 101 atoms (starting temperature 3000 to 3200 K) at 66 to 200 K/ps, with its pressure corrected to DFT's, to 45% of their starting temperature, and then to 300 K in a few ps. r²SCAN+rVV10 then relaxed each glass's atoms and volume at 0 K. Springs kept the hot anions from pairing. So fast a quench leaves more disorder than a real glass has, and the composition may really crystallise or unmix. VASP then calculated the cells in r²SCAN+rVV10 at one k-point, without spin. A cell counts as relaxed if no force is over 0.15 eV/Å. A learned potential proposes how the ions follow a strain or a field, and directions in which it slides are pinned. That can leave one cell's modulus a fifth too high. The moduli are Voigt's averages, an upper bound. Neighbours are counted within 1.32 times the cation's usual distance to its three nearest anions, and their means are over the cations. The mean bond length averages each kind of bond's median. The formation energy is from the elements' crystals and molecules, whose runs had their own cutoff and k-meshes, with no correction. The electrons' responses are plain r²SCAN's. ε∞ is from our DFT code, by perturbation theory on a 3×3×3 mesh, with the cells as VASP had relaxed them. The ions' part of κ is VASP's, with Born charges from a finite field at one k-point. The spectrum is VASP's, of independent electrons on a 3×3×3 mesh, with the empty bands raised by HSE06's shift. Tauc's line is fitted where α is 30,000 to 200,000 per cm, and no gap is given where it ends well below the cells' lowest transitions. The index is at 633 nm, from our DFT code's ε∞, with that spectrum's dispersion.", "check_against_measurements": {"summary": "Against measurements on dense films and bulk glasses of oxides and oxynitrides, this method's mean error, and its root-mean-square error in a change, were: density 1% low and 5% (45 cases); Young's modulus 18% low and 21% (29 cases); index 1% high and 3% (34 cases); dielectric constant κ 3% low and 37% (76 cases); Tauc gap 13% low and 23% (31 cases, and 1 with no value). Over amorphous materials of all sorts, they were 1% high and 2% for 50 bond lengths, and 1% high and 13% for 53 coordination numbers. No formation energy or thermal conductivity was compared. Those cases had ε∞ from VASP's finite field at one k-point, so the index and κ with our DFT code's ε∞ haven't been compared with measurements.", "properties": {"density": {"bar": "met", "least_change_taken_as_resolved": "12%"}, "Young's modulus": {"bar": "missed, with an error in a change of 21% (23% among films), against a bar of 11% and 64% for predicting no change", "least_change_taken_as_resolved": "26%"}, "refractive index": {"bar": "missed, with an error in a change of 4.1% among films, against a bar of 3.5% and 19% for predicting no change", "least_change_taken_as_resolved": "7%"}, "dielectric constant κ": {"bar": "missed, with an error in a change of 37% (45% among films), against a bar of 15% and 90% for predicting no change", "least_change_taken_as_resolved": "57%"}, "mean bond length": {"bar": "missed, with an error in a change of 2.7% among films, against a bar of 2% and 22% for predicting no change", "least_change_taken_as_resolved": "4%"}, "mean coordination number": {"bar": "missed, with an error in a change of 13% (15% among films), against a bar of 10% and 69% for predicting no change", "least_change_taken_as_resolved": "17%"}}}, "density_g_per_cm3": {"mean": 5.25, "standard_error": 0.055, "cells": 6}, "youngs_modulus_gpa": {"mean": 94.882, "standard_error": 2.252, "cells": 6}, "refractive_index": {"mean": 1.995, "standard_error": 0.006, "cells": 4}, "static_dielectric_constant": {"mean": 13.124, "standard_error": 0.848, "cells": 4}, "mean_coordination": {"mean": 4.364, "standard_error": 0.027, "cells": 6}, "mean_bond_length_angstrom": {"mean": 1.955, "standard_error": 0.002, "cells": 6}, "formation_energy_ev_per_atom": {"mean": -1.872, "standard_error": 0.004, "cells": 6}, "reuss_lower_bound_on_youngs_modulus_gpa": 87.143, "neighbours": {"Al": {"O": {"number": 4.111, "median_distance_angstrom": 1.769}}, "Ga": {"O": {"number": 4.394, "median_distance_angstrom": 1.874}}, "In": {"O": {"number": 5.318, "median_distance_angstrom": 2.147}}, "O": {"Al": {"number": 0.334, "median_distance_angstrom": 1.769}, "Ga": {"number": 0.94, "median_distance_angstrom": 1.874}, "In": {"number": 0.352, "median_distance_angstrom": 2.147}, "Zn": {"number": 1.949, "median_distance_angstrom": 1.991}}, "Zn": {"O": {"number": 4.257, "median_distance_angstrom": 1.991}}}, "notes_on_the_results": {"remarks": ["1 of the 6 melts showed Bragg peaks at first, and ended amorphous only when cooled again, faster.", "HSE06's highest filled and lowest empty levels at Γ, which may be a defect's, lie 3.02, 2.80, 2.54, 2.71 eV apart in the cells. It puts the six levels on each side of the gap 1.27 eV further apart, on average, than r²SCAN does.", "No Tauc gap is given, since the fitted line ends below the cells' lowest transitions.", "The cells' own indices are 1.987, 1.995, 1.987, 2.012, and those cells' mean density is 5.305 g/cm³."]}, "run_times": ["r²SCAN response to a field in our DFT code, 4 runs (100 to 102 atoms): 24 to 34 s each on one H100."]}